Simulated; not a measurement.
{"formula": "In3ZrSe6", "space_group": "P2_1/m", "property": "plasma frequency and Fermi velocity", "method": {"name": "r²SCAN+rVV10", "program": "The DFT code and BoltzTraP2 26.3.1", "known_error": "In our tests on 28 metals, its plasma frequencies missed the measured ones by 13% in the median and were mostly too high, most of all in the magnets Fe and FeSn, at 1.7 and 2.6 times the measured."}, "notes": ["BoltzTraP2 interpolated the bands from 828 irreducible k-points. The sums over the Fermi surface are at 300 K, without spin–orbit coupling. The plasma frequency is Drude's, unscreened. All electrons are taken to have one mean free path λ, which isn't calculated. Correlations that make electrons heavier are left out."], "caution": "Some of these results are doubtful; see the notes after them.", "values": {"plasma_frequency_eV": 1.04, "rms_fermi_velocity_1e5_m_per_s": 1.92, "resistivity_times_mean_free_path_1e-16_ohm_m2": 127, "lowest_plasma_frequency_eV": 0.27, "highest_plasma_frequency_eV": 1.75, "resistivity_times_mean_free_path_along_best_axis_1e-16_ohm_m2": 50.3, "resistivity_times_mean_free_path_along_worst_axis_1e-16_ohm_m2": 673}, "structure": {"cell": {"a": 11.723, "b": 3.908, "c": 12.571, "beta": 113.94}, "sites": [["In", "2e", 0.0743, 0.25, 0.4494], ["In", "2e", 0.6119, 0.25, 0.3047], ["In", "2e", 0.7968, 0.25, 0.7915], ["Zr", "2e", 0.3152, 0.25, 0.9823], ["Se", "2e", 0.3249, 0.25, 0.5412], ["Se", "2e", 0.3577, 0.25, 0.2355], ["Se", "2e", 0.5058, 0.25, 0.899], ["Se", "2e", 0.7564, 0.25, 0.1938], ["Se", "2e", 0.8585, 0.25, 1.0134], ["Se", "2e", 0.9596, 0.25, 0.7066]], "relaxed_in": "r²SCAN+rVV10", "starting_structure": "a calculated one from the Alexandria database"}, "ground_state": {"method": "r²SCAN+rVV10", "program": "dft", "energy_above_hull_meV_per_atom": 100, "magnetic_order": "none"}, "notes_on_the_results": {"notes": ["The plasma frequency is 1.75 eV along b, 0.31 at 7° from a and 0.27 at 7° from the normal to the ab plane, with a root mean square of 1.04. On their own k-mesh, these sums have 0.30 states per eV and atom at the Fermi level.", "The resistivity times λ is 50.3 × 10⁻¹⁶ Ω m² along b, 453 at 11° from a and 673 at 11° from the normal to the ab plane, with a harmonic mean of 127.", "Its free electrons move almost only along one direction. Such a metal often opens a gap by a Peierls distortion, which needs a larger cell or less symmetry than the relaxation allows.", "In this method it has few carriers, whose number rests on a slight overlap of the bands, so these figures are only rough."]}, "run_times": {"this_property": ["r²SCAN+rVV10 single point with band energies, 7 runs (20 atoms, 90 k-points): from 33 s (bands at 46 k-points) to 2.2 min (bands at 828 k-points) on 16 vCPUs (AMD EPYC), summing to 10 min.", "BoltzTraP2, band interpolation and Boltzmann transport, 4 runs (20 atoms, 4 bands): from 2 s (120 irreducible k-points) to 4 s (828 irreducible k-points) on 4 vCPUs (Intel Xeon), summing to 12 s.", "Together these used 2.7 vCPU-hours."]}}